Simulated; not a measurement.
{"series": "dissociative adsorption, as the reaction changes (crystal: Si; face: (001)-2×1 with rebonded SB steps; cover of the other sites: H; at two neighbouring rebonded atoms at a step's foot (bare Ge and bare Ge))", "what_changes": "the reaction", "about": "These values are gathered from the members' own records, and the series may have further members that aren't given here. A pair of members is compared in the methods that have both. The methods disagree on it if two put it in opposite orders, each by more than any stated margin, and it's otherwise too close to tell if one is within that margin. Signs are counted likewise. A percentage is null where the mean size is within the margin. Agreement between methods doesn't show that they're right.", "quantities": [{"quantity": "the barrier from the lowest earlier minimum on the surface to the saddle, in eV", "methods_and_checks": ["Plane-wave PAW DFT on slabs in the DFT code, with no zero-point terms. A learned potential proposed the structures, r²SCAN+rVV10 converged them, and any other method is a single point on those. This sort of step missed our check against measurements. Against 3 measured activation energies of hydrides' and HCl's sticking on Si(001) and Ge(001), with zero-point terms added and the lowest of our mechanisms for each, r²SCAN+rVV10 was off by 0.33 eV on average (98% of their mean size), and too low in each. On the same structures the error was 0.26 eV (77%) in HSE06-D3(BJ), 0.21 eV (62%) in rev-vdW-DF2, 0.19 eV (57%) in RPBE. An apparent activation energy of sticking is only a rough measure of the saddle's energy from the gas. RPBE has no dispersion term, so can put a state that dispersion binds, as it does a large adsorbed molecule, far too high. The methods' agreement is therefore also counted without it."], "members": [{"member": "AsH₃(g) → AsH₂* + H*", "r²SCAN+rVV10": 0.1, "HSE06-D3(BJ)": 0.13, "rev-vdW-DF2": 0.15, "RPBE": 0.19}, {"member": "BH₃(g) → BH₂* + H*", "note": "Its own record lists a doubt. Its path starts with one bond already parted, for which no saddle was located. In its lowest product a fragment is also bonded to a further atom of the surface, and other members may have missed such a form.", "r²SCAN+rVV10": 0.02, "HSE06-D3(BJ)": 0.01, "rev-vdW-DF2": 0.06, "RPBE": 0.07}, {"member": "B₂H₆(g) → BH₃* + BH₃(g)", "note": "No path was found."}, {"member": "GeH₄(g) → GeH₃* + H*", "r²SCAN+rVV10": 0.11, "HSE06-D3(BJ)": 0.16, "rev-vdW-DF2": 0.14, "RPBE": 0.13}, {"member": "Ge₂H₆(g) → GeH₃* + GeH₃*", "r²SCAN+rVV10": 0.5, "HSE06-D3(BJ)": 0.53, "rev-vdW-DF2": 0.51, "RPBE": 0.67}, {"member": "PH₃(g) → PH₂* + H*", "r²SCAN+rVV10": 0.21, "HSE06-D3(BJ)": 0.26, "rev-vdW-DF2": 0.28, "RPBE": 0.29}, {"member": "SiHCl₃(g) → SiHCl₂* + Cl*", "r²SCAN+rVV10": 0.26, "HSE06-D3(BJ)": 0.21, "rev-vdW-DF2": 0.1, "RPBE": 0.18}, {"member": "SiH₂Cl₂(g) → SiHCl₂* + H*", "note": "A path with no barrier was found."}, {"member": "SiH₂Cl₂(g) → SiH₂Cl* + Cl*", "r²SCAN+rVV10": 0.16, "HSE06-D3(BJ)": 0.17, "rev-vdW-DF2": 0.25, "RPBE": 0.34}, {"member": "SiH₃CH₃(g) → SiH₂CH₃* + H*", "r²SCAN+rVV10": 0.2, "HSE06-D3(BJ)": 0.25, "rev-vdW-DF2": 0.25, "RPBE": 0.18}, {"member": "SiH₄(g) → SiH₃* + H*", "r²SCAN+rVV10": 0.11, "HSE06-D3(BJ)": 0.15, "rev-vdW-DF2": 0.16, "RPBE": 0.07}, {"member": "Si₂H₆(g) → SiH₃* + SiH₃*", "r²SCAN+rVV10": 0.29, "HSE06-D3(BJ)": 0.33, "rev-vdW-DF2": 0.33, "RPBE": 0.45}, {"member": "Si₂H₆(g) → Si₂H₅* + H*", "r²SCAN+rVV10": 0.07, "HSE06-D3(BJ)": 0.09, "rev-vdW-DF2": 0.13, "RPBE": 0.18}], "agreement": {"margin": 0.03, "all methods but RPBE": {"on_each_member's_sign": {"agree": 10, "disagree": 0, "too_close_to_tell": 1}, "on_each_pair's_order": {"agree": 36, "disagree": 6, "too_close_to_tell": 13}}, "all methods": {"on_each_member's_sign": {"agree": 10, "disagree": 0, "too_close_to_tell": 1}, "on_each_pair's_order": {"agree": 33, "disagree": 10, "too_close_to_tell": 12}}, "HSE06-D3(BJ) against r²SCAN+rVV10": {"on_each_member's_sign": {"agree": 10, "disagree": 0, "too_close_to_tell": 1}, "on_each_pair's_order": {"agree": 45, "disagree": 2, "too_close_to_tell": 8}, "mean_difference": 0.0236, "mean_absolute_difference_as_percent_of_the_mean_size": 18.7, "mean_absolute_difference_in_changes_between_members_as_percent_of_their_mean_size": 22.5}, "rev-vdW-DF2 against r²SCAN+rVV10": {"on_each_member's_sign": {"agree": 10, "disagree": 0, "too_close_to_tell": 1}, "on_each_pair's_order": {"agree": 38, "disagree": 6, "too_close_to_tell": 11}, "mean_difference": 0.03, "mean_absolute_difference_as_percent_of_the_mean_size": 32.0, "mean_absolute_difference_in_changes_between_members_as_percent_of_their_mean_size": 39.8}, "RPBE against r²SCAN+rVV10": {"on_each_member's_sign": {"agree": 10, "disagree": 0, "too_close_to_tell": 1}, "on_each_pair's_order": {"agree": 37, "disagree": 6, "too_close_to_tell": 12}, "mean_difference": 0.0655, "mean_absolute_difference_as_percent_of_the_mean_size": 49.3, "mean_absolute_difference_in_changes_between_members_as_percent_of_their_mean_size": 71.6}}}, {"quantity": "the largest rise on the whole way from the reactants to the products, any desorption included, in eV", "methods_and_checks": ["Plane-wave PAW DFT on slabs in the DFT code, with no zero-point terms. A learned potential proposed the structures, r²SCAN+rVV10 converged them, and any other method is a single point on those. This sort of step missed our check against measurements. Against 3 measured activation energies of hydrides' and HCl's sticking on Si(001) and Ge(001), with zero-point terms added and the lowest of our mechanisms for each, r²SCAN+rVV10 was off by 0.33 eV on average (98% of their mean size), and too low in each. On the same structures the error was 0.26 eV (77%) in HSE06-D3(BJ), 0.21 eV (62%) in rev-vdW-DF2, 0.19 eV (57%) in RPBE. An apparent activation energy of sticking is only a rough measure of the saddle's energy from the gas. RPBE has no dispersion term, so can put a state that dispersion binds, as it does a large adsorbed molecule, far too high. The methods' agreement is therefore also counted without it."], "members": [{"member": "AsH₃(g) → AsH₂* + H*", "r²SCAN+rVV10": 0.1, "HSE06-D3(BJ)": 0.13, "rev-vdW-DF2": 0.15, "RPBE": 0.19}, {"member": "BH₃(g) → BH₂* + H*", "note": "Its own record lists a doubt. Its path starts with one bond already parted, for which no saddle was located. In its lowest product a fragment is also bonded to a further atom of the surface, and other members may have missed such a form.", "r²SCAN+rVV10": 0.02, "HSE06-D3(BJ)": 0.01, "rev-vdW-DF2": 0.06, "RPBE": 0.07}, {"member": "B₂H₆(g) → BH₃* + BH₃(g)", "note": "No path was found."}, {"member": "GeH₄(g) → GeH₃* + H*", "r²SCAN+rVV10": 0.11, "HSE06-D3(BJ)": 0.16, "rev-vdW-DF2": 0.14, "RPBE": 0.13}, {"member": "Ge₂H₆(g) → GeH₃* + GeH₃*", "r²SCAN+rVV10": 0.5, "HSE06-D3(BJ)": 0.53, "rev-vdW-DF2": 0.51, "RPBE": 0.67}, {"member": "PH₃(g) → PH₂* + H*", "r²SCAN+rVV10": 0.21, "HSE06-D3(BJ)": 0.26, "rev-vdW-DF2": 0.28, "RPBE": 0.29}, {"member": "SiHCl₃(g) → SiHCl₂* + Cl*", "r²SCAN+rVV10": 0.26, "HSE06-D3(BJ)": 0.21, "rev-vdW-DF2": 0.1, "RPBE": 0.43}, {"member": "SiH₂Cl₂(g) → SiHCl₂* + H*", "note": "No saddle was found.", "r²SCAN+rVV10": 0.0}, {"member": "SiH₂Cl₂(g) → SiH₂Cl* + Cl*", "r²SCAN+rVV10": 0.16, "HSE06-D3(BJ)": 0.17, "rev-vdW-DF2": 0.25, "RPBE": 0.34}, {"member": "SiH₃CH₃(g) → SiH₂CH₃* + H*", "r²SCAN+rVV10": 0.2, "HSE06-D3(BJ)": 0.25, "rev-vdW-DF2": 0.25, "RPBE": 0.18}, {"member": "SiH₄(g) → SiH₃* + H*", "r²SCAN+rVV10": 0.11, "HSE06-D3(BJ)": 0.15, "rev-vdW-DF2": 0.16, "RPBE": 0.07}, {"member": "Si₂H₆(g) → SiH₃* + SiH₃*", "r²SCAN+rVV10": 0.29, "HSE06-D3(BJ)": 0.33, "rev-vdW-DF2": 0.33, "RPBE": 0.53}, {"member": "Si₂H₆(g) → Si₂H₅* + H*", "r²SCAN+rVV10": 0.07, "HSE06-D3(BJ)": 0.09, "rev-vdW-DF2": 0.13, "RPBE": 0.26}], "agreement": {"margin": 0.03, "all methods but RPBE": {"on_each_member's_sign": {"agree": 10, "disagree": 0, "too_close_to_tell": 1}, "on_each_pair's_order": {"agree": 36, "disagree": 6, "too_close_to_tell": 13}}, "all methods": {"on_each_member's_sign": {"agree": 10, "disagree": 0, "too_close_to_tell": 1}, "on_each_pair's_order": {"agree": 32, "disagree": 12, "too_close_to_tell": 11}}, "HSE06-D3(BJ) against r²SCAN+rVV10": {"on_each_member's_sign": {"agree": 10, "disagree": 0, "too_close_to_tell": 1}, "on_each_pair's_order": {"agree": 45, "disagree": 2, "too_close_to_tell": 8}, "mean_difference": 0.0236, "mean_absolute_difference_as_percent_of_the_mean_size": 18.7, "mean_absolute_difference_in_changes_between_members_as_percent_of_their_mean_size": 22.5}, "rev-vdW-DF2 against r²SCAN+rVV10": {"on_each_member's_sign": {"agree": 10, "disagree": 0, "too_close_to_tell": 1}, "on_each_pair's_order": {"agree": 38, "disagree": 6, "too_close_to_tell": 11}, "mean_difference": 0.03, "mean_absolute_difference_as_percent_of_the_mean_size": 32.0, "mean_absolute_difference_in_changes_between_members_as_percent_of_their_mean_size": 39.8}, "RPBE against r²SCAN+rVV10": {"on_each_member's_sign": {"agree": 10, "disagree": 0, "too_close_to_tell": 1}, "on_each_pair's_order": {"agree": 41, "disagree": 5, "too_close_to_tell": 9}, "mean_difference": 0.103, "mean_absolute_difference_as_percent_of_the_mean_size": 61.6, "mean_absolute_difference_in_changes_between_members_as_percent_of_their_mean_size": 75.3}}}, {"quantity": "the saddle's energy from the gas, in eV", "methods_and_checks": ["Plane-wave PAW DFT on slabs in the DFT code, with no zero-point terms. A learned potential proposed the structures, r²SCAN+rVV10 converged them, and any other method is a single point on those. This sort of step missed our check against measurements. Against 3 measured activation energies of hydrides' and HCl's sticking on Si(001) and Ge(001), with zero-point terms added and the lowest of our mechanisms for each, r²SCAN+rVV10 was off by 0.33 eV on average (98% of their mean size), and too low in each. On the same structures the error was 0.26 eV (77%) in HSE06-D3(BJ), 0.21 eV (62%) in rev-vdW-DF2, 0.19 eV (57%) in RPBE. An apparent activation energy of sticking is only a rough measure of the saddle's energy from the gas. RPBE has no dispersion term, so can put a state that dispersion binds, as it does a large adsorbed molecule, far too high. The methods' agreement is therefore also counted without it."], "members": [{"member": "AsH₃(g) → AsH₂* + H*", "r²SCAN+rVV10": -0.62, "HSE06-D3(BJ)": -0.81, "rev-vdW-DF2": -0.63, "RPBE": -0.2}, {"member": "BH₃(g) → BH₂* + H*", "note": "Its own record lists a doubt. Its path starts with one bond already parted, for which no saddle was located. In its lowest product a fragment is also bonded to a further atom of the surface, and other members may have missed such a form.", "r²SCAN+rVV10": -1.38, "HSE06-D3(BJ)": -1.42, "rev-vdW-DF2": -1.33, "RPBE": -0.99}, {"member": "B₂H₆(g) → BH₃* + BH₃(g)", "note": "No path was found."}, {"member": "GeH₄(g) → GeH₃* + H*", "r²SCAN+rVV10": -0.18, "HSE06-D3(BJ)": -0.25, "rev-vdW-DF2": -0.31, "RPBE": 0.07}, {"member": "Ge₂H₆(g) → GeH₃* + GeH₃*", "r²SCAN+rVV10": -0.01, "HSE06-D3(BJ)": -0.18, "rev-vdW-DF2": -0.15, "RPBE": 0.69}, {"member": "PH₃(g) → PH₂* + H*", "r²SCAN+rVV10": -0.73, "HSE06-D3(BJ)": -0.84, "rev-vdW-DF2": -0.72, "RPBE": -0.29}, {"member": "SiHCl₃(g) → SiHCl₂* + Cl*", "r²SCAN+rVV10": -0.13, "HSE06-D3(BJ)": -0.36, "rev-vdW-DF2": -0.32, "RPBE": 0.43}, {"member": "SiH₂Cl₂(g) → SiHCl₂* + H*", "note": "A path with no barrier was found."}, {"member": "SiH₂Cl₂(g) → SiH₂Cl* + Cl*", "r²SCAN+rVV10": -0.26, "HSE06-D3(BJ)": -0.43, "rev-vdW-DF2": -0.36, "RPBE": 0.34}, {"member": "SiH₃CH₃(g) → SiH₂CH₃* + H*", "r²SCAN+rVV10": -0.25, "HSE06-D3(BJ)": -0.35, "rev-vdW-DF2": -0.36, "RPBE": 0.2}, {"member": "SiH₄(g) → SiH₃* + H*", "r²SCAN+rVV10": -0.16, "HSE06-D3(BJ)": -0.26, "rev-vdW-DF2": -0.29, "RPBE": 0.09}, {"member": "Si₂H₆(g) → SiH₃* + SiH₃*", "r²SCAN+rVV10": -0.15, "HSE06-D3(BJ)": -0.32, "rev-vdW-DF2": -0.28, "RPBE": 0.53}, {"member": "Si₂H₆(g) → Si₂H₅* + H*", "r²SCAN+rVV10": -0.37, "HSE06-D3(BJ)": -0.55, "rev-vdW-DF2": -0.48, "RPBE": 0.26}], "agreement": {"margin": 0.03, "all methods but RPBE": {"on_each_member's_sign": {"agree": 10, "disagree": 0, "too_close_to_tell": 1}, "on_each_pair's_order": {"agree": 45, "disagree": 1, "too_close_to_tell": 9}}, "all methods": {"on_each_member's_sign": {"agree": 3, "disagree": 8}, "on_each_pair's_order": {"agree": 38, "disagree": 12, "too_close_to_tell": 5}}, "HSE06-D3(BJ) against r²SCAN+rVV10": {"on_each_member's_sign": {"agree": 10, "disagree": 0, "too_close_to_tell": 1}, "on_each_pair's_order": {"agree": 45, "disagree": 1, "too_close_to_tell": 9}, "mean_difference": -0.139, "mean_absolute_difference_as_percent_of_the_mean_size": 36.1, "mean_absolute_difference_in_changes_between_members_as_percent_of_their_mean_size": 16.8}, "rev-vdW-DF2 against r²SCAN+rVV10": {"on_each_member's_sign": {"agree": 10, "disagree": 0, "too_close_to_tell": 1}, "on_each_pair's_order": {"agree": 48, "disagree": 0, "too_close_to_tell": 7}, "mean_difference": -0.09, "mean_absolute_difference_as_percent_of_the_mean_size": 26.2, "mean_absolute_difference_in_changes_between_members_as_percent_of_their_mean_size": 20.1}, "RPBE against r²SCAN+rVV10": {"on_each_member's_sign": {"agree": 3, "disagree": 7, "too_close_to_tell": 1}, "on_each_pair's_order": {"agree": 42, "disagree": 7, "too_close_to_tell": 6}, "mean_difference": 0.488, "mean_absolute_difference_as_percent_of_the_mean_size": 126.7, "mean_absolute_difference_in_changes_between_members_as_percent_of_their_mean_size": 46.3}}}, {"quantity": "the adsorption energy, in eV", "methods_and_checks": ["Plane-wave PAW DFT on slabs in the DFT code, with no zero-point terms. A learned potential proposed the structures, r²SCAN+rVV10 converged them, and any other method is a single point on those. This sort of step missed our check against measurements. Against 3 measured activation energies of hydrides' and HCl's sticking on Si(001) and Ge(001), with zero-point terms added and the lowest of our mechanisms for each, r²SCAN+rVV10 was off by 0.33 eV on average (98% of their mean size), and too low in each. On the same structures the error was 0.26 eV (77%) in HSE06-D3(BJ), 0.21 eV (62%) in rev-vdW-DF2, 0.19 eV (57%) in RPBE. An apparent activation energy of sticking is only a rough measure of the saddle's energy from the gas. RPBE has no dispersion term, so can put a state that dispersion binds, as it does a large adsorbed molecule, far too high. The methods' agreement is therefore also counted without it."], "members": [{"member": "AsH₃(g) → AsH₂* + H*", "r²SCAN+rVV10": -0.72, "HSE06-D3(BJ)": -0.93, "rev-vdW-DF2": -0.78, "RPBE": -0.38}, {"member": "B₂H₆(g) → BH₃* + BH₃(g)", "note": "Its own record lists a doubt.", "r²SCAN+rVV10": -0.23, "HSE06-D3(BJ)": -0.31, "rev-vdW-DF2": -0.29, "RPBE": 0.11}, {"member": "GeH₄(g) → GeH₃* + H*", "r²SCAN+rVV10": -0.29, "HSE06-D3(BJ)": -0.41, "rev-vdW-DF2": -0.45, "RPBE": -0.06}, {"member": "Ge₂H₆(g) → GeH₃* + GeH₃*", "r²SCAN+rVV10": -0.51, "HSE06-D3(BJ)": -0.71, "rev-vdW-DF2": -0.67, "RPBE": 0.02}, {"member": "PH₃(g) → PH₂* + H*", "r²SCAN+rVV10": -0.95, "HSE06-D3(BJ)": -1.1, "rev-vdW-DF2": -1.0, "RPBE": -0.58}, {"member": "SiHCl₃(g) → SiHCl₂* + Cl*", "r²SCAN+rVV10": -0.4, "HSE06-D3(BJ)": -0.57, "rev-vdW-DF2": -0.41, "RPBE": 0.25}, {"member": "SiH₂Cl₂(g) → SiHCl₂* + H*", "r²SCAN+rVV10": -0.35, "HSE06-D3(BJ)": -0.5, "rev-vdW-DF2": -0.42, "RPBE": 0.17}, {"member": "SiH₂Cl₂(g) → SiH₂Cl* + Cl*", "r²SCAN+rVV10": -0.42, "HSE06-D3(BJ)": -0.61, "rev-vdW-DF2": -0.61, "RPBE": 0.0}, {"member": "SiH₃CH₃(g) → SiH₂CH₃* + H*", "r²SCAN+rVV10": -0.45, "HSE06-D3(BJ)": -0.6, "rev-vdW-DF2": -0.61, "RPBE": 0.02}, {"member": "SiH₄(g) → SiH₃* + H*", "r²SCAN+rVV10": -0.27, "HSE06-D3(BJ)": -0.41, "rev-vdW-DF2": -0.45, "RPBE": 0.02}, {"member": "Si₂H₆(g) → SiH₃* + SiH₃*", "r²SCAN+rVV10": -0.44, "HSE06-D3(BJ)": -0.64, "rev-vdW-DF2": -0.61, "RPBE": 0.08}, {"member": "Si₂H₆(g) → Si₂H₅* + H*", "r²SCAN+rVV10": -0.44, "HSE06-D3(BJ)": -0.64, "rev-vdW-DF2": -0.61, "RPBE": 0.08}], "agreement": {"margin": 0.03, "all methods but RPBE": {"on_each_member's_sign": {"agree": 12, "disagree": 0}, "on_each_pair's_order": {"agree": 52, "disagree": 2, "too_close_to_tell": 12}}, "all methods": {"on_each_member's_sign": {"agree": 3, "disagree": 5, "too_close_to_tell": 4}, "on_each_pair's_order": {"agree": 36, "disagree": 16, "too_close_to_tell": 14}}, "HSE06-D3(BJ) against r²SCAN+rVV10": {"on_each_member's_sign": {"agree": 12, "disagree": 0}, "on_each_pair's_order": {"agree": 57, "disagree": 0, "too_close_to_tell": 9}, "mean_difference": -0.163, "mean_absolute_difference_as_percent_of_the_mean_size": 35.8, "mean_absolute_difference_in_changes_between_members_as_percent_of_their_mean_size": 20.9}, "rev-vdW-DF2 against r²SCAN+rVV10": {"on_each_member's_sign": {"agree": 12, "disagree": 0}, "on_each_pair's_order": {"agree": 53, "disagree": 2, "too_close_to_tell": 11}, "mean_difference": -0.12, "mean_absolute_difference_as_percent_of_the_mean_size": 26.3, "mean_absolute_difference_in_changes_between_members_as_percent_of_their_mean_size": 33.5}, "RPBE against r²SCAN+rVV10": {"on_each_member's_sign": {"agree": 3, "disagree": 5, "too_close_to_tell": 4}, "on_each_pair's_order": {"agree": 37, "disagree": 14, "too_close_to_tell": 15}, "mean_difference": 0.433, "mean_absolute_difference_as_percent_of_the_mean_size": 95.1, "mean_absolute_difference_in_changes_between_members_as_percent_of_their_mean_size": 66.7}}}, {"quantity": "the reaction energy, in eV", "methods_and_checks": ["Plane-wave PAW DFT on slabs in the DFT code, with no zero-point terms. A learned potential proposed the structures, r²SCAN+rVV10 converged them, and any other method is a single point on those. This sort of step missed our check against measurements. Against 3 measured activation energies of hydrides' and HCl's sticking on Si(001) and Ge(001), with zero-point terms added and the lowest of our mechanisms for each, r²SCAN+rVV10 was off by 0.33 eV on average (98% of their mean size), and too low in each. On the same structures the error was 0.26 eV (77%) in HSE06-D3(BJ), 0.21 eV (62%) in rev-vdW-DF2, 0.19 eV (57%) in RPBE. An apparent activation energy of sticking is only a rough measure of the saddle's energy from the gas. RPBE has no dispersion term, so can put a state that dispersion binds, as it does a large adsorbed molecule, far too high. The methods' agreement is therefore also counted without it."], "members": [{"member": "AsH₃(g) → AsH₂* + H*", "r²SCAN+rVV10": -2.18, "HSE06-D3(BJ)": -2.33, "rev-vdW-DF2": -2.05, "RPBE": -1.66}, {"member": "BH₃(g) → BH₂* + H*", "note": "Its own record lists a doubt. In its lowest product a fragment is also bonded to a further atom of the surface, and other members may have missed such a form.", "r²SCAN+rVV10": -2.62, "HSE06-D3(BJ)": -2.69, "rev-vdW-DF2": -2.48, "RPBE": -2.06}, {"member": "B₂H₆(g) → BH₃* + BH₃(g)", "note": "Its own record lists a doubt.", "r²SCAN+rVV10": 0.76, "HSE06-D3(BJ)": 0.75, "rev-vdW-DF2": 0.65, "RPBE": 0.87}, {"member": "GeH₄(g) → GeH₃* + H*", "r²SCAN+rVV10": -2.11, "HSE06-D3(BJ)": -2.25, "rev-vdW-DF2": -1.97, "RPBE": -1.59}, {"member": "Ge₂H₆(g) → GeH₃* + GeH₃*", "r²SCAN+rVV10": -2.36, "HSE06-D3(BJ)": -2.61, "rev-vdW-DF2": -2.24, "RPBE": -1.62}, {"member": "PH₃(g) → PH₂* + H*", "r²SCAN+rVV10": -1.99, "HSE06-D3(BJ)": -2.11, "rev-vdW-DF2": -1.85, "RPBE": -1.48}, {"member": "SiHCl₃(g) → SiHCl₂* + Cl*", "r²SCAN+rVV10": -1.97, "HSE06-D3(BJ)": -2.24, "rev-vdW-DF2": -1.92, "RPBE": -1.18}, {"member": "SiH₂Cl₂(g) → SiHCl₂* + H*", "r²SCAN+rVV10": -2.14, "HSE06-D3(BJ)": -2.34, "rev-vdW-DF2": -2.0, "RPBE": -1.35}, {"member": "SiH₂Cl₂(g) → SiH₂Cl* + Cl*", "r²SCAN+rVV10": -1.87, "HSE06-D3(BJ)": -2.1, "rev-vdW-DF2": -1.8, "RPBE": -1.19}, {"member": "SiH₃CH₃(g) → SiH₂CH₃* + H*", "r²SCAN+rVV10": -2.03, "HSE06-D3(BJ)": -2.19, "rev-vdW-DF2": -1.88, "RPBE": -1.39}, {"member": "SiH₄(g) → SiH₃* + H*", "r²SCAN+rVV10": -1.97, "HSE06-D3(BJ)": -2.12, "rev-vdW-DF2": -1.83, "RPBE": -1.47}, {"member": "Si₂H₆(g) → SiH₃* + SiH₃*", "r²SCAN+rVV10": -2.35, "HSE06-D3(BJ)": -2.58, "rev-vdW-DF2": -2.24, "RPBE": -1.62}, {"member": "Si₂H₆(g) → Si₂H₅* + H*", "r²SCAN+rVV10": -2.15, "HSE06-D3(BJ)": -2.35, "rev-vdW-DF2": -2.01, "RPBE": -1.4}], "agreement": {"margin": 0.03, "all methods but RPBE": {"on_each_member's_sign": {"agree": 13, "disagree": 0}, "on_each_pair's_order": {"agree": 65, "disagree": 1, "too_close_to_tell": 12}}, "all methods": {"on_each_member's_sign": {"agree": 13, "disagree": 0}, "on_each_pair's_order": {"agree": 52, "disagree": 14, "too_close_to_tell": 12}}, "HSE06-D3(BJ) against r²SCAN+rVV10": {"on_each_member's_sign": {"agree": 13, "disagree": 0}, "on_each_pair's_order": {"agree": 66, "disagree": 1, "too_close_to_tell": 11}, "mean_difference": -0.168, "mean_absolute_difference_as_percent_of_the_mean_size": 8.2, "mean_absolute_difference_in_changes_between_members_as_percent_of_their_mean_size": 13.1}, "rev-vdW-DF2 against r²SCAN+rVV10": {"on_each_member's_sign": {"agree": 13, "disagree": 0}, "on_each_pair's_order": {"agree": 68, "disagree": 1, "too_close_to_tell": 9}, "mean_difference": 0.105, "mean_absolute_difference_as_percent_of_the_mean_size": 6.0, "mean_absolute_difference_in_changes_between_members_as_percent_of_their_mean_size": 9.6}, "RPBE against r²SCAN+rVV10": {"on_each_member's_sign": {"agree": 13, "disagree": 0}, "on_each_pair's_order": {"agree": 57, "disagree": 10, "too_close_to_tell": 11}, "mean_difference": 0.603, "mean_absolute_difference_as_percent_of_the_mean_size": 29.6, "mean_absolute_difference_in_changes_between_members_as_percent_of_their_mean_size": 30.4}}}]}